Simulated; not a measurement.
{"formula": "Ra2CaC6O6N6", "space_group": "R-3", "property": "spin–orbit splittings at the band edges", "method": {"name": "r²SCAN with spin–orbit coupling", "program": "dft", "known_error": "In our tests on 11 semiconductors with no atom heavier than tellurium, r²SCAN's split-off energies were typically 5% under the measured ones (in Carrier and Wei, arXiv:cond-mat/0403409), while its gaps are usually too narrow, and its spin splittings have had only one test against measurement (Sakano et al., arXiv:1205.3005)."}, "notes": ["The bands, and so the gap, were made self-consistent with spin–orbit coupling, with no atom moved.", "The crystal has an inversion, which with time reversal keeps every level twofold, so no band's spins are split.", "Coordinates of k are in the reciprocal axes of the conventional cell.", "The remaining notes are on the crystal's structure and ground state.", "Nearly all the compounds of Ra from which the hull is built are copies of like elements' compounds, so a missing competing phase is likelier than usual.", "The gap in r²SCAN is typically 20 to 30% too narrow, by our tests."], "values": {"r²SCAN_gap_without_the_coupling_eV": 5.12, "r²SCAN_gap_with_the_coupling_eV": 5.11, "valence_top_at": "near k = (0.62, −0.31, 0.75)", "conduction_bottom_at": "zone-boundary point k = (0, 0.5, 1)", "valence_spin_splitting_meV": 0, "valence_spin_splitting_coefficient_α_eV_Å": 0, "conduction_spin_splitting_meV": 0, "conduction_spin_splitting_coefficient_α_eV_Å": 0}, "structure": {"cell": {"a": 7.19, "c": 18.039}, "sites": [["Ra", "6c", 0, 0, 0.2155], ["Ca", "3a", 0, 0, 0], ["C", "18f", 0.0512, 0.2046, 0.586], ["O", "18f", 0.0287, 0.7645, 0.0835], ["N", "18f", 0.0525, 0.2119, 0.413]], "relaxed_in": "r²SCAN", "starting_structure": "a guess, made by putting other elements into another crystal's structure, with its cell estimated from like compounds, by learned potentials and a fit to DFT's volumes"}, "ground_state": {"method": "r²SCAN", "program": "dft", "energy_above_hull_meV_per_atom": 0, "magnetic_order": "none"}, "notes_on_the_results": {"notes": ["Without the coupling, neither edge is a threefold level that lies clear of the other bands, so no split-off energy is given."]}, "run_times": {"this_property": ["r²SCAN+SOC single point with band energies (21 atoms, 50 k-points, with a search for the band edges over many further k-points): 6.2 min on 16 vCPUs (Intel Xeon)."]}}